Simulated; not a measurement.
{"formula": "Fe13Ge3", "space_group": "Pm-3m", "property": "thermal expansion", "method": {"name": "the quasi-harmonic approximation to first order (Grüneisen's relation), by finite displacements in r²SCAN", "program": "The DFT code for the forces and stresses, with our own scripts for the phonons and their sums", "known_error": "In our test of r²SCAN on 24 metals, mostly elements, the mean coefficient near 300 K was typically 10% from the measured one, and nine in ten were within 27%."}, "notes": ["The phonons are frozen waves at one special wavevector, in a supercell of 64 atoms, with the crystal pulled and pushed by up to 0.8%.", "The modes and the stiffness are kept as at 0 K, so above 300 K a real crystal's coefficient usually rises further than these do.", "The full quasi-harmonic approximation, which lets the crystal soften as it swells, is no surer than the first order. Here the full approximation takes each frequency as a straight line in the strain. In our test on seven cubic crystals, a fifth to a third of its rise over the first-order value came from that simplification.", "The listed modes are at the volume of 0 K, and their Grüneisen parameters are for pressure from all sides. A single mode's is less sure than a group's, above all at a low frequency.", "Left out are defects, melting and other changes of phase, and any anharmonicity beyond the modes' shift with strain.", "The spins are held in their order of 0 K at every temperature, so the change of volume as that order is lost, as in Invar, is left out too, as is their heat capacity.", "In our test the first-order coefficient in plain r²SCAN was 15% too low for Ti, and 11% for Cu.", "In our test of r²SCAN on magnetic metals, the mean coefficient was 1% too high for Fe, 18% too high for Co, 19% too low for Ni (against values from memory), and 2.4 times the measured one for Cr, which is near its Néel point.", "A mean coefficient is over the directions, and at one temperature unless a range is named. The bulk moduli are Reuss's bound. Those at 0 and 300 K are the static lattice's at those temperatures' volumes, so they have only the softening that comes from swelling. The modes are grouped by frequency, and their Grüneisen parameters are weighted by heat capacity. Those, the thermal pressures and any compliances are at the volume of 0 K with zero-point motion, and the mean coefficient is the thermal pressure over three times the modulus there.", "Wavevectors q are in the reciprocal axes of the conventional cell.", "The remaining notes are on the crystal's structure and ground state.", "r²SCAN puts the magnetic metals Cr, Fe and Co too low in energy beside many of their compounds, so one that has been made can seem unstable, most of all where that element is among its competing phases.", "r²SCAN can give a metal moments that are too large, or that the real one lacks, and can choose the wrong order."], "values": {"mean_linear_expansion_at_300_K_1e-6_per_K": 12.6, "mean_linear_expansion_by_temperature_1e-6_per_K": {"100 K": 7.5, "200 K": 11.5, "300 K": 12.6, "400 K": 13.0, "500 K": 13.1, "700 K": 13.2, "1000 K": 13.0, "1300 K": 12.8}, "mean_linear_expansion_from_300_to_1000_K_1e-6_per_K": 13.1, "fully_quasi_harmonic_expansion_at_300_K_1e-6_per_K": 13.3, "electrons_part_of_expansion_1e-6_per_K": -0.2, "mean_gruneisen_parameter_at_300_K": 1.78, "mean_frequency_by_third_of_the_modes_cm-1": {"lowest": 119, "middle": 211, "highest": 271}, "gruneisen_parameter_by_third_of_the_modes": {"lowest": 2.0, "middle": 1.7, "highest": 1.8}, "part_of_mean_expansion_by_third_of_the_modes_1e-6_per_K": {"lowest": 4.9, "middle": 4.0, "highest": 3.9}, "thermal_pressure_at_300_K_MPa_per_K": 5.7, "zero_point_swelling_percent_of_volume": 0.59, "volume_at_300_K_Å3_per_atom": 12.2, "density_at_300_K_g_per_cm3": 8.03, "static_bulk_modulus_GPa": 154, "bulk_modulus_at_0_K_GPa": 152, "bulk_modulus_at_300_K_GPa": 149, "heat_capacity_at_constant_pressure_at_300_K_J_per_K_mol_atoms": 23.9, "specific_heat_at_300_K_J_per_g_K": 0.405, "electrons_part_of_heat_capacity_J_per_K_mol_atoms": 0.5, "calculated_wavevectors": [{"at": "q = (1/4, 1/4, 1/4)", "modes_as_cm-1_and_gruneisen_parameter": [[57, 2.3], [57, 2.3], [90, 2.4], [98, 1.9], [98, 1.9], [106, 2.2], [106, 2.2], [115, 2.2], [129, 1.7], [137, 2.0], [137, 2.0], [142, 2.1], [154, 1.9], [156, 1.8], [156, 1.8], [160, 1.6], [178, 1.87], [178, 1.87], [186, 1.7], [186, 1.7], [188, 1.62], [198, 1.8], [205, 1.66], [205, 1.66], [225, 1.73], [227, 1.64], [228, 1.46], [228, 1.46], [231, 2.11], [231, 2.11], [233, 1.62], [240, 1.7], [240, 1.7], [244, 2.18], [244, 1.89], [244, 1.89], [260, 1.68], [269, 1.71], [269, 1.71], [276, 1.74], [279, 1.8], [279, 1.8], [284, 1.75], [284, 1.75], [289, 1.67], [290, 1.94], [293, 1.76], [293, 1.76]]}]}, "structure": {"cell": {"a": 5.775}, "sites": [["Fe", "1a", 0, 0, 0], ["Fe", "1b", 0.5, 0.5, 0.5], ["Fe", "3c", 0, 0.5, 0.5], ["Fe", "8g", 0.2543, 0.2543, 0.2543], ["Ge", "3d", 0.5, 0, 0]], "relaxed_in": "r²SCAN", "starting_structure": "a calculated one from the Materials Project"}, "ground_state": {"method": "r²SCAN", "program": "dft", "energy_above_hull_meV_per_atom": 31, "magnetic_order": "ferromagnetic"}, "notes_on_the_results": {"notes": ["As a check, a set that samples the zone more coarsely (one special wavevector, in a supercell of 32 atoms) gives a mean coefficient of 12.8 × 10⁻⁶/K and a mean Grüneisen parameter of 1.81, both at 300 K. Both sets were chosen by the learned potential PET-OMat, which gives 16.4 × 10⁻⁶/K for the mean coefficient at 300 K, on a structure that the potential relaxed and DFT didn't.", "In the coarser set of wavevectors, the Grüneisen parameters of the groups of modes differ by up to 0.15, and their mean frequencies by up to 4%.", "No mode at these wavevectors has a negative Grüneisen parameter.", "In DFT the crystal has no imaginary mode at the wavevectors that were calculated for these numbers, near the volume that zero-point motion gives it. The electrons are smeared by 0.25 eV, which can hide an instability that comes from states near the Fermi level. The crystal is stable throughout the zone in the learned potential PET-OMat, on a structure that the potential relaxed and DFT didn't.", "A separate calculation of its harmonic spectrum, by frozen waves, found no imaginary mode at its own wavevectors."]}, "run_times": {"this_property": ["The learned potential PET-OMat, relaxation, and quasi-harmonic phonons in supercells (16-atom unit cell): 1.7 min on 4 vCPUs (AMD EPYC).", "r²SCAN single point, 8 runs (16 atoms, 256 k-points, spin-polarised): 29 to 35 s each on 4 vCPUs (AMD EPYC), summing to 4.3 min.", "r²SCAN single point, 20 runs (spin-polarised): from 88 s (32 atoms, 64 k-points) to 6.0 min (64 atoms, 32 k-points) on 16 vCPUs (AMD EPYC), summing to 77 min.", "Together these used 21 vCPU-hours."]}}